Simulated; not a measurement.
{"formula": "V6MnFe", "space_group": "I4/mmm", "property": "plasma frequency and Fermi velocity", "method": {"name": "r²SCAN", "program": "The DFT code and BoltzTraP2 26.3.1", "known_error": "In our tests on 28 metals, its plasma frequencies missed the measured ones by 13% in the median and were mostly too high, most of all in the magnets Fe and FeSn, at 1.7 and 2.6 times the measured."}, "notes": ["BoltzTraP2 interpolated the bands from 654 irreducible k-points. The sums over the Fermi surface are at 300 K, without spin–orbit coupling. The plasma frequency is Drude's, unscreened. All electrons are taken to have one mean free path λ, which isn't calculated. Correlations that make electrons heavier are left out.", "These are the figures of the magnetic order that is given, and can change much with that order.", "The remaining notes are on the crystal's structure and ground state.", "r²SCAN puts the magnetic metals Cr, Fe and Co too low in energy beside many of their compounds, so one that has been made can seem unstable, most of all where that element is among its competing phases.", "r²SCAN can give a metal moments that are too large, or that the real one lacks, and can choose the wrong order."], "structure": {"cell": {"a": 4.153, "c": 11.902}, "sites": [["V", "4e", 0, 0, 0.2489], ["V", "8g", 0, 0.5, 0.1234], ["Mn", "2a", 0, 0, 0], ["Fe", "2b", 0, 0, 0.5]], "relaxed_in": "r²SCAN", "starting_structure": "a calculated one from the Alexandria database"}, "values": {"plasma_frequency_eV": 3.89, "rms_fermi_velocity_1e5_m_per_s": 3.3, "resistivity_times_mean_free_path_1e-16_ohm_m2": 11.5, "lowest_plasma_frequency_eV": 2.64, "highest_plasma_frequency_eV": 4.38, "resistivity_times_mean_free_path_along_best_axis_1e-16_ohm_m2": 9.13, "resistivity_times_mean_free_path_along_worst_axis_1e-16_ohm_m2": 24.3}, "ground_state": {"method": "r²SCAN", "program": "dft", "energy_above_hull_meV_per_atom": 9, "magnetic_order": "antiferromagnetic"}, "notes_on_the_results": {"notes": ["The plasma frequency is 4.38 eV in the ab plane and 2.64 along c, with a root mean square of 3.89. On their own k-mesh, these sums have 0.68 states per eV and atom at the Fermi level.", "The resistivity times λ is 9.13 × 10⁻¹⁶ Ω m² in the ab plane and 24.3 along c, with a harmonic mean of 11.5."]}, "run_times": {"this_property": ["r²SCAN single point with band energies, 8 runs (16 atoms, 432 k-points, spin-polarised): from 23 s (bands at 50 k-points) to 77 s (bands at 320 k-points) on 16 vCPUs, summing to 6.3 min.", "BoltzTraP2, band interpolation and Boltzmann transport, 4 runs (16 atoms): from 7 s (28 bands, 50 irreducible k-points) to 11 s (34 bands, 654 irreducible k-points) on 4 vCPUs (AMD EPYC), summing to 34 s.", "Together these used 1.7 vCPU-hours."]}}